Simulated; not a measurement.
{"formula": "Zn2SnO4", "space_group": "Imma", "property": "a calculation that gave no result", "of": {"calculation": "a search for hops corrected by DFT", "settings": {"ion": "Zn", "by": "interstitial", "directions": 1}}, "method": {"name": "a search for hops corrected by DFT, for the crystal as relaxed in r²SCAN", "program": "UPET 0.3.1, and the DFT code"}, "notes": ["The remaining notes are on the crystal's structure and ground state.", "The gap of an oxide of Zn, Cd, In or tetravalent Sn in r²SCAN is often half the real one."], "caution": "The crystal's structure or ground state is in some doubt; see the notes after the results.", "structure": {"cell": {"a": 5.996, "b": 6.236, "c": 8.672}, "sites": [["Zn", "4c", 0.25, 0.25, 0.25], ["Zn", "4e", 0, 0.25, 0.641], ["Sn", "4a", 0, 0, 0], ["O", "8h", 0, 0.0168, 0.2348], ["O", "8i", 0.2332, 0.25, 0.0008]], "relaxed_in": "r²SCAN", "starting_structure": "a calculated one from the Materials Project"}, "ground_state": {"method": "r²SCAN", "program": "dft", "energy_above_hull_meV_per_atom": 19, "magnetic_order": "none"}, "notes_on_the_results": {"notes": ["No barrier is given for interstitial Zn, since what the learned potential takes for a saddle is, in DFT, lower than the place that it leads from, so the true saddle wasn't found. The search ran in the learned potential PET-MAD, in a supercell of 56 atoms that repeats every 8.7 Å, with the crystal's lattice held. The interstitial is made by adding Zn²⁺, against a uniform background charge. As the potential relaxes it, without DFT, the interstitial can rest in several forms. Form A is at (0.50, 0.25, 0.13), with 4 O at 1.92 to 1.96 Å and 3 Zn at 2.53 to 2.65 Å. Form B, which is 0.07 eV lower, is a pair of Zn atoms 3.02 Å apart that share one Zn1 site. Form C, which is 0.55 eV higher, is a pair of Zn atoms 2.43 Å apart that share one Zn2 site. Form D, which is 0.71 eV higher, is a pair of Zn atoms 2.50 Å apart that share one Zn2 site. In r²SCAN, with the potential's correction for the cell's size, form B is the lowest, and form A is 0.14 eV higher. Energies are counted from the interstitial's lowest form, and the potential's values, with the same correction for the cell's size, are in brackets. Those values, all of the potential's other figures below and the lengths of the hops come from structures that the potential relaxed and DFT didn't. The interstitial's hop calculated in r²SCAN is one from form B to form A, of 1.49 Å along ⟨201⟩, with its saddle at 0.06 eV (0.07). The potential's own energies, on structures that it relaxed and DFT didn't, give 0.07 eV. Taken as they stand, DFT's give a path along a at 0.14 eV, which includes +0.04 eV for the cell's size, from structures that the potential relaxed and DFT didn't. That figure fails a check, so it may be far off, and doesn't count as a value. In the supercell the potential has 0.06 eV for the saddle that limits its own easiest path, and on the same structures, with no atom moved, a second potential, PET-OMat, has 0.03 eV.", "The remaining notes are on the crystal's structure and ground state.", "Learned potentials relaxed some other structures of this formula and put them higher, and DFT didn't calculate them, so one may still be lower."]}, "run_times": {"this_calculation": ["The learned potential PET-MAD, relaxations and nudged elastic bands for an interstitial's hops, then single points of the smaller cell in PET-OMat (57 atoms, at least 12 paths, minima and saddles relaxed again with 225 atoms): 18 min on 16 vCPUs (AMD EPYC).", "The learned potential PET-MAD, finite-difference Hessian to precondition DFT's steps, 3 runs (57 atoms): 39 to 44 s each on 4 vCPUs (Intel Xeon), summing to 2.1 min.", "r²SCAN single point, 6 runs (57 atoms, 1 k-point, charged cell): 14 to 22 s each on 4 vCPUs (AMD EPYC), summing to 1.7 min.", "Together these used 5.1 vCPU-hours."]}}